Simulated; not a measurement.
{"formula": "C13H13AgN4O3S", "space_group": "P-1", "property": "surface energy and band edges", "of": {"face": "(-1 1 1)", "termination": "H (out of C2H), with O (out of OH) at 0.17 Å, half a plane of C2H2 at 0.41 Å, H (out of OH) at 0.53 Å, 2 C (out of C2H) at 0.65 Å and H at 0.79 Å beneath it as cut"}, "method": {"name": "r²SCAN+rVV10 on a slab, with HSE06 for the band edges that are marked so", "program": "dft", "known_error": "In our tests on ten faces, ionisation energies were on average 0.4 eV off in HSE06 and 0.8 in r²SCAN, and up to 1.1 and 1.7 too low (MgO), and seven faces' affinities 0.3 and 0.4 eV off on average, and up to 0.9 and 1.2; the surface energy is untested."}, "notes": ["Layers, chains or molecules can stay where the learned potential left them, with forces under the limit, so the outer atoms' moves are unsure.", "The cut isn't flat, but goes round some atoms.", "The cut breaks no bond between nearest neighbours.", "The slab is bare and stoichiometric. A learned potential (PET-OMat) chose its cut and starting positions, from which r²SCAN+rVV10 relaxed it, with its middle held. A reconstruction may have been missed.", "The remaining notes are on the crystal's structure and ground state.", "r²SCAN+rVV10 puts Cu's and Ag's filled d levels too high, so such a compound's gap is typically 0.6 to 1.1 eV too narrow, and can close."], "structure": {"cell": {"a": 7.561, "b": 9.616, "c": 9.992, "alpha": 100.94, "beta": 90.21, "gamma": 104.96}, "sites": [["Ag", "2i", 0.1649, 0.0363, 0.4192], ["C", "2i", 0.0067, 0.2512, 0.1043], ["C", "2i", 0.0199, 0.1562, 0.192], ["C", "2i", 0.1183, 0.3948, 0.135], ["C", "2i", 0.1194, 0.7985, 0.0155], ["C", "2i", 0.1769, 0.7397, 0.4898], ["C", "2i", 0.2098, 0.6461, 0.5709], ["C", "2i", 0.2351, 0.4384, 0.2514], ["C", "2i", 0.2385, 0.3379, 0.3333], ["C", "2i", 0.3276, 0.7034, 0.6858], ["C", "2i", 0.3748, 0.9403, 0.6274], ["C", "2i", 0.4046, 0.2988, 0.881], ["C", "2i", 0.4155, 0.8533, 0.7142], ["C", "2i", 0.4567, 0.0862, 0.1683], ["O", "2i", 0.1235, 0.1453, 0.7207], ["O", "2i", 0.1618, 0.4094, 0.787], ["O", "2i", 0.3674, 0.3139, 0.6267], ["N", "2i", 0.1329, 0.1985, 0.3034], ["N", "2i", 0.2369, 0.9247, 0.0328], ["N", "2i", 0.2561, 0.8852, 0.5195], ["N", "2i", 0.3478, 0.9561, 0.1507], ["H", "2i", 0.0623, 0.9567, 0.8285], ["H", "2i", 0.0835, 0.7002, 0.3997], ["H", "2i", 0.1132, 0.4695, 0.0673], ["H", "2i", 0.1105, 0.7274, 0.0899], ["H", "2i", 0.1433, 0.5298, 0.5464], ["H", "2i", 0.323, 0.2724, 0.9667], ["H", "2i", 0.3248, 0.5484, 0.2804], ["H", "2i", 0.3261, 0.3665, 0.4259], ["H", "2i", 0.3495, 0.6314, 0.752], ["H", "2i", 0.437, 0.0575, 0.6465], ["H", "2i", 0.4508, 0.1567, 0.0957], ["H", "2i", 0.484, 0.2192, 0.8505], ["H", "2i", 0.4953, 0.4094, 0.9079], ["S", "2i", 0.2522, 0.2923, 0.7426]], "relaxed_in": "r²SCAN+rVV10", "starting_structure": "a measured one from the Crystallography Open Database", "slab": {"atoms": 210, "thickness_A": 15.8, "surface_cell": {"a": 10.59, "b": 12.51, "gamma": 81.4}}}, "values": {"surface_energy_J_per_m2": 0.14, "ionisation_energy_eV": 5.32, "electron_affinity_eV": 3.48, "ionisation_energy_hse06_eV": 6.04, "electron_affinity_hse06_eV": 3.1, "gap_at_face_eV": 1.85, "tensile_surface_stress_averaged_over_directions_N_per_m": 0.0, "outer_atoms_move_out_from_slab_middle_A": {"H": 0.1}}, "ground_state": {"method": "r²SCAN+rVV10", "program": "dft", "energy_above_hull_meV_per_atom": 281, "magnetic_order": "none"}, "notes_on_the_results": {"notes": ["Another cut of this face gives 0.16 J/m²."]}, "run_times": {"this_property": ["The learned potential PET-OMat, first guess at the structure, which DFT may not use (70 atoms): 55 s on 4 vCPUs (AMD EPYC).", "The learned potential PET-OMat, screening and relaxations of candidate slabs, 6 runs: from 9 s (at most 128 atoms) to 14 min (at most 200 atoms, 7 faces) on 16 vCPUs, summing to 26 min.", "r²SCAN+rVV10 relaxation in a fixed cell, 8 runs (cell with vacuum): from 82 s (140 atoms, 6 k-points, 12 steps) to 4.3 min (140 atoms, 4 k-points, 22 steps) on 16 vCPUs (Intel Xeon), summing to 25 min.", "r²SCAN+rVV10 single point, 15 runs: from 19 s (70 atoms, 24 k-points) to 1.7 min (210 atoms, 6 k-points, cell with vacuum) on 16 vCPUs (Intel Xeon), summing to 11 min.", "r²SCAN+rVV10 single point with band energies, 6 runs: from 21 s (70 atoms, 18 k-points, bands at 1 k-point) to 3.9 min (210 atoms, 6 k-points, bands at 14 k-points, cell with vacuum) on 16 vCPUs (Intel Xeon), summing to 13 min.", "HSE06 single point with band energies (70 atoms, 18 k-points, bands at 5 k-points): 42 s on 32 vCPUs (Intel Xeon).", "HSE06 single point, 4 runs (140 atoms, cell with vacuum): from 65 s to 1.8 min (both of those: 2 k-points) on 16 vCPUs (Intel Xeon), summing to 6.2 min.", "Together these used 22 vCPU-hours.", "These runs were for 4 cuts of its faces together."]}}